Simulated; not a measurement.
{"formula": "LiBa2ReN4", "space_group": "P2_1/m", "property": "point defect", "of": {"defect": "O on N's site", "site": ["N", "2e", 0.3727, 0.25, 0.0337]}, "method": {"name": "HSE06 supercell at one k-point, with the atoms held where r²SCAN left them after a search in PBEsol, and corrected for its size", "program": "VASP 6.6.1, with our DFT code for the band gap and the permittivities, and pydefect 0.10.1 for the correction"}, "notes": ["Charges from +1 to −1 were calculated, in a supercell of 64 atoms whose images lie 10.1 Å apart. There, at one mean-value k-point, away from Γ, VASP relaxed twelve defect structures with PBEsol, and then, with r²SCAN, the best at each charge that the defect held. A relaxation stops, often at its first step in the second functional, once it is predicted to gain under 4 meV more in the first or 8 meV in the second, and that gain is counted. One that runs out of steps may have up to 50 meV left. The size correction (after Kumagai and Oba) uses a static permittivity of 12.5 to 14.1 by axis. Of three sites it is on the one that is lowest at a charge of +1, by 0.12 and 0.18 eV in PBEsol. Its other charges were started only there, and on another site its levels may differ.", "Only the nearest neighbours are listed, so longer bonds may be left out.", "The remaining notes are on the crystal's structure and ground state.", "The gap in r²SCAN is typically 20 to 30% too narrow, by our tests."], "caution": "Some of these results are doubtful; see the notes after them.", "values": {"host_band_gap_eV": 2.82, "stable_charges": [1, 0], "further_charges_may_be_stable": true, "transition_levels": [{"charges": "+1/0", "above_valence_band_eV": null, "below_conduction_band_eV": null}]}, "structure": {"cell": {"a": 6.54, "b": 6.002, "c": 7.485, "beta": 109.71}, "sites": [["Li", "2e", 0.15, 0.25, 0.3644], ["Ba", "2e", 0.6912, 0.25, 0.4217], ["Ba", "2e", 0.7647, 0.25, 0.946], ["Re", "2e", 0.2073, 0.25, 0.7861], ["N", "2e", 0.3727, 0.25, 0.0337], ["N", "2e", 0.3793, 0.25, 0.6343], ["N", "4f", 0.032, 0.0077, 0.7347]], "relaxed_in": "r²SCAN", "starting_structure": "a calculated one from the Materials Project"}, "ground_state": {"method": "r²SCAN", "program": "our DFT code", "energy_above_hull_meV_per_atom": 0, "magnetic_order": "none"}, "notes_on_the_results": {"notes": ["VASP then ran HSE06 on two of the defect's structures and on the perfect cell, with the atoms held. Those are the states that were stable in r²SCAN or might become so, and the hybrid hasn't tested any other charge. The valence-band top is the perfect cell's highest level, moved by r²SCAN's step from its k-point to the true top, and the gap of 2.8 eV is HSE06's by our DFT code. These values leave out spin–orbit coupling, which hardly changes the ground state's gap.", "As the Fermi level rises through the gap, the defect's charge goes from +1 to 0. (+1/0) isn't settled: at a charge of 0, the study in r²SCAN, with self-interaction taken out, traps its electron, and the hybrid binds it less than that study does, and by under 0.6 eV if at all, on a structure from that study. It isn't known whether the defect can turn negative.", "Counting from the valence-band top, the study from r²SCAN's energies, in the same gap, has (+1/0) at 2.36 eV. That study's energy at a charge of 0 isn't plain r²SCAN's, whose self-interaction tends to spread a carrier. The trapped electron's energy is taken from its orbital, as calculated in the same structure without that carrier. Not all of that study's levels are settled.", "At a charge of +1, it has 1 Re at 1.84 Å, where N had 1 Re at 1.80 Å.", "With self-interaction taken out, the study in r²SCAN traps an electron 0.47 eV from the conduction-band bottom, at a charge of 0. Methods can differ by half an eV or more on such a carrier, even on one structure.", "At a charge of −1 the extra electrons spread widely from each of the search's usual starting structures that settled in PBEsol, whose conduction band lies too low. So three distorted starting structures were relaxed again at a k-point where that band lies 0.49 eV higher. The lowest structure that kept those electrons localised was relaxed in r²SCAN at the usual k-point, and kept them there too.", "These further numbers aren't settled. A state at a charge of 0 isn't counted, since a carrier is bound less than in r²SCAN with its self-interaction taken out. If it is counted, then by HSE06's own states, at +1 and 0, (+1/0) lies 0.19 eV below the conduction-band bottom.", "No starting structure put a second electron into the first one's distortion, so a state with two may lie lower than any here, which would deepen its level or add one.", "HSE06 often makes so wide a gap too narrow, by a few tenths of an eV or, in the widest, by over 2 eV, so levels may lie further from one edge or both than is given, and one just inside the true gap may be missed."], "on_the_method": {"known_error": "Twenty donors' levels were 0.13 eV from measured ones on average, but the eight deeper than 0.1 eV were 0.3 off and the worst 1.2."}}, "run_times": {"this_property": ["Our DFT code, r²SCAN single point (16 atoms, 36 k-points): 10 s on 4 vCPUs (AMD EPYC).", "Our DFT code, HSE06 single point with band energies (16 atoms, 36 k-points, bands at 2 k-points): 1.7 min on 16 vCPUs (AMD EPYC).", "Our DFT code, r²SCAN single point with band energies (16 atoms, 80 k-points, bands at 4 k-points): 13 s on 4 vCPUs (AMD EPYC).", "Our DFT code, r²SCAN DFPT Γ-point phonons, permittivity and Born charges with their ground state (16 atoms, 60 k-points, further k-points of its own for the field's response): 42 s on 16 vCPUs (AMD EPYC).", "pydefect, finite-size charge corrections, 16 runs: 2 to 3 s each on 4 vCPUs (Intel Xeon), summing to 34 s.", "Its runs, timed or not, include those on the perfect crystal, and the semilocal search for the defect's structures."]}}